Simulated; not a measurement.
{"series": "Capture at the (-3/-4) level of defects on a site of Hf in hafnon, HfSiO₄", "what_changes": "the atom that is put in", "about": "These values are gathered from the members' own records, and the series may have further members that aren't given here. A pair of members is compared in the methods that have both. The methods disagree on it if two put it in opposite orders, each by more than any stated margin, and it's otherwise too close to tell if one is within that margin. Signs are counted likewise. A percentage is null where the mean size is within the margin. Agreement between methods doesn't show that they're right.", "quantities": [{"quantity": "the level above the valence band, in eV", "methods_and_checks": ["DFT, in supercells of 120 to 224 sites, with the screened hybrid HSE06, r²SCAN with 1/ε∞ of exact exchange (DD-r²SCAN), the middle-range hybrid HISS and plain r²SCAN. Each has its own band edges and its own curves, along the line between the two charges' minima. A small v is a vacancy. HSE06's levels passed their lab check, missing 55 measured ones, mostly in Si, Ge and GaN, by 0.13 eV on average (10% of the gap), while HISS's and r²SCAN's failed it. HSE06's differences within a host missed by 0.14 eV, nearly their own mean size, its only three in oxides were about 0.4 eV too shallow, and no gate oxide or silicon nitride was checked."], "members": [{"member": "v_Hf", "note": "-3 is never the stable charge. Its own record has further notes.", "HSE06": 1.96, "DD-r²SCAN": 2.79, "HISS": 2.61, "r²SCAN": 1.31}, {"member": "Sb_Hf", "note": "-3 is never the stable charge. -4 is never the stable charge.", "HSE06": 6.71, "DD-r²SCAN": 7.42, "HISS": 7.43, "r²SCAN": 5.83}], "agreement": {"margin": 0.03, "all methods": {"on_each_member's_sign": {"agree": 2, "disagree": 0}, "on_each_pair's_order": {"agree": 1, "disagree": 0}}, "DD-r²SCAN against HSE06": {"on_each_member's_sign": {"agree": 2, "disagree": 0}, "on_each_pair's_order": {"agree": 1, "disagree": 0}, "mean_difference": 0.77, "mean_absolute_difference_as_percent_of_the_mean_size": 17.8, "mean_absolute_difference_in_changes_between_members_as_percent_of_their_mean_size": 2.5}, "HISS against HSE06": {"on_each_member's_sign": {"agree": 2, "disagree": 0}, "on_each_pair's_order": {"agree": 1, "disagree": 0}, "mean_difference": 0.685, "mean_absolute_difference_as_percent_of_the_mean_size": 15.8, "mean_absolute_difference_in_changes_between_members_as_percent_of_their_mean_size": 1.5}, "r²SCAN against HSE06": {"on_each_member's_sign": {"agree": 2, "disagree": 0}, "on_each_pair's_order": {"agree": 1, "disagree": 0}, "mean_difference": -0.765, "mean_absolute_difference_as_percent_of_the_mean_size": 17.6, "mean_absolute_difference_in_changes_between_members_as_percent_of_their_mean_size": 4.8}}}, {"quantity": "the mean of the two charges' relaxation energies, in eV", "methods_and_checks": ["DFT, in supercells of 120 to 224 sites, with the screened hybrid HSE06, r²SCAN with 1/ε∞ of exact exchange (DD-r²SCAN), the middle-range hybrid HISS and plain r²SCAN. Each has its own band edges and its own curves, along the line between the two charges' minima. A small v is a vacancy. These missed their lab check: 20 in HSE06, mostly in GaN, were too large by 0.17 eV on average (53% of their mean), as an offset and not a factor, though changes within a host were good to 28%."], "members": [{"member": "v_Hf", "note": "-3 is never the stable charge. Its own record has further notes.", "HSE06": 1.23, "DD-r²SCAN": 1.49, "HISS": 1.59, "r²SCAN": 0.54}, {"member": "Sb_Hf", "note": "-3 is never the stable charge. -4 is never the stable charge. r²SCAN's rests on an extended curve.", "HSE06": 1.35, "DD-r²SCAN": 1.47, "HISS": 1.49, "r²SCAN": 1.28}], "agreement": {"margin": 0.03, "all methods": {"on_each_member's_sign": {"agree": 2, "disagree": 0}, "on_each_pair's_order": {"agree": 0, "disagree": 1}}, "DD-r²SCAN against HSE06": {"on_each_member's_sign": {"agree": 2, "disagree": 0}, "on_each_pair's_order": {"agree": 0, "disagree": 0, "too_close_to_tell": 1}, "mean_difference": 0.19, "mean_absolute_difference_as_percent_of_the_mean_size": 14.7, "mean_absolute_difference_in_changes_between_members_as_percent_of_their_mean_size": 116.7}, "HISS against HSE06": {"on_each_member's_sign": {"agree": 2, "disagree": 0}, "on_each_pair's_order": {"agree": 0, "disagree": 1}, "mean_absolute_difference_as_percent_of_the_mean_size": 19.4, "mean_absolute_difference_in_changes_between_members_as_percent_of_their_mean_size": 183.3}, "r²SCAN against HSE06": {"on_each_member's_sign": {"agree": 2, "disagree": 0}, "on_each_pair's_order": {"agree": 1, "disagree": 0}, "mean_difference": -0.38, "mean_absolute_difference_as_percent_of_the_mean_size": 29.5, "mean_absolute_difference_in_changes_between_members_as_percent_of_their_mean_size": 516.7}}}, {"quantity": "the classical barrier to capturing an electron, in eV, where the level is in the gap and the curves give one under 2.5", "methods_and_checks": ["DFT, in supercells of 120 to 224 sites, with the screened hybrid HSE06, r²SCAN with 1/ε∞ of exact exchange (DD-r²SCAN), the middle-range hybrid HISS and plain r²SCAN. Each has its own band edges and its own curves, along the line between the two charges' minima. A small v is a vacancy. These missed their lab check: half of 16 in HSE06 were 0.12 to 2.3 eV where the measured activation energy is under 0.09, so a high one doesn't show that the real capture is slow."], "members": [{"member": "v_Hf", "note": "-3 is never the stable charge. Its own record has further notes."}, {"member": "Sb_Hf", "note": "-3 is never the stable charge. -4 is never the stable charge.", "DD-r²SCAN": 0.01, "HISS": 0.08}]}]}